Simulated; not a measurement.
{"formula": "Sr3Ca2YTe6", "space_group": "C2/m", "property": "orbital make-up of the electronic states", "method": {"name": "r²SCAN+rVV10, with Löwdin's projections of the states", "program": "our DFT code", "known_error": "In our tests on 61 crystals, our DFT code and VASP agreed within 0.05 eV on a centre and 1 point on a share nine times in ten, but another choice of orbitals often changes a share by 10 to 60% of itself, and typically moves a centre by 0.1 eV, or by 0.3 for an early metal's d and 0.7 for a metal's p."}, "notes": ["Our DFT code projects the states on free atoms' orbitals, made orthogonal by Löwdin's method, and our own script averages over energy, so counts and shares are approximate.", "A shell's centre is the mean energy of the middle 80% of its filled states, over all its element's atoms, and its marks are the means around their 10% and 90% points. Its count includes its share of the bonds, so a formally empty shell has one too.", "Energies are from the Fermi level, and states are counted down to −17 eV. A shell may have gaps between its marks, so its centre is a mean and needn't be a level. Weight in a distant band can pull a mark far out, and the centre too.", "Densities of states are of both spins, and are converged to about 5%, except beside narrow peaks and in dips. Those at the Fermi level are averaged over about 0.1 eV, so beside a steep edge they take in its tail.", "The rest of the states lies in shells that aren't named, such as most elements' outer s, or in no orbital, as between the atoms. Most metals' empty p shells aren't projected on, so their neighbours' counts and shares take in part of that weight.", "The empty d shells of Sr and Ca are projected on for the shares, and not for the counts.", "The d shells of Sr, Ca and Y are wide enough to take in part of the neighbours' states, so their weight in the filled states and at the Fermi level can be too high.", "These states are calculated without spin–orbit coupling, which would split Te 5p."], "values": {"filled_shells": {"Y 4d": {"electrons_per_atom": 2.1, "centre_eV": null, "lower_mark_eV": null, "upper_mark_eV": -0.2}, "Te 5s": {"electrons_per_atom": 1.8, "centre_eV": -12.25, "lower_mark_eV": -12.6, "upper_mark_eV": -12.0}, "Te 5p": {"electrons_per_atom": 5.2, "centre_eV": -3.83, "lower_mark_eV": -4.9, "upper_mark_eV": -3.0}}, "states_at_the_fermi_level_per_eV_per_atom": 0.23, "mean_states_per_eV_per_atom_in_ranges_from_the_fermi_level": {"−1.5 to 0 eV": 0.056, "−0.3 to 0 eV": 0.18, "0 to 0.3 eV": 0.31, "0 to 1.5 eV": 0.49}, "shares_at_the_fermi_level_percent": {"Y 4d": 43, "Sr 4d": 31, "Ca 3d": 13, "Te 5p": 7, "the rest": 6}, "states_at_the_fermi_level_per_eV_per_atom_of_its_element": {"Sr 4d": 0.28, "Ca 3d": 0.18, "Y 4d": 1.17, "Te 5s": 0.001, "Te 5p": 0.03}}, "structure": {"cell": {"a": 19.908, "b": 4.543, "c": 9.16, "beta": 103.53}, "sites": [["Sr", "2a", 0, 0, 0], ["Sr", "4i", 0.3325, 0, 0.6674], ["Ca", "4i", 0.3333, 0, 0.165], ["Y", "2c", 0, 0, 0.5], ["Te", "4i", 0.1611, 0, 0.589], ["Te", "4i", 0.1693, 0, 0.0764], ["Te", "4i", 0.4976, 0, 0.2626]], "relaxed_in": "r²SCAN+rVV10", "starting_structure": "a calculated one from the Alexandria database"}, "ground_state": {"method": "r²SCAN+rVV10", "program": "our DFT code", "energy_above_hull_meV_per_atom": 22, "magnetic_order": "none"}, "notes_on_the_results": {"notes": ["Part of Y 4d lies far down, among the s bands, which pull its lower mark down to −9.4 eV, and can pull its centre too, which comes out at −3.62 eV, so neither is given as a value.", "Within 1.5 eV of the Fermi level the density of states, per eV and atom and averaged over about 0.1 eV, is highest (0.94) at the upper end of that range. Unaveraged, it is under 0.002, as in a gap or a very light band, from about −2.28 to −0.68 eV.", "The remaining notes are on the crystal's structure and ground state.", "The ground state's Fermi level lies about 0.7 eV above a gap of about 1.6 eV, with 1 electron between them for every 12 atoms."]}, "run_times": {"this_property": ["Our DFT code, r²SCAN+rVV10 single point with density of states, 2 runs (12 atoms, 256 k-points, 1,800-point k-mesh for the density of states): 1.9 to 2.0 min each on 16 vCPUs (AMD EPYC).", "Of these, the runs added for the analysis of the shells (methods run: r²SCAN+rVV10) used 33 vCPU-minutes.", "Of these, the runs added for the analysis of the Fermi level (methods run: r²SCAN+rVV10) used 31 vCPU-minutes.", "A calculation may also rest on runs that weren't added for it."]}}